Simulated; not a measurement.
{"material": "amorphous Bi₃₅Al₁₉Te₄₆ oxide", "family": "optical oxide films and glasses", "design": {"base": "Te", "second": "Al", "second_percent": 19, "third": "Bi", "third_percent": 35, "fourth": null, "fourth_percent": 0}, "nominal_atomic_percent": {"Al": 6.96, "Bi": 12.82, "O": 63.37, "Te": 16.85}, "method": "One cell of this glass, which learned potentials quenched from the melt and DFT then relaxed. One cell's values scatter about the glass's. Springs kept the hot anions from pairing. So fast a quench leaves more disorder than a real glass has, and the composition may really crystallise or unmix. VASP then calculated the cells in r²SCAN+rVV10 at one k-point, without spin. A learned potential proposes how the ions follow a strain or a field, and directions in which it slides are pinned. That can leave one cell's modulus a fifth too high. The moduli are Voigt's averages, an upper bound. Neighbours are counted within 1.32 times the cation's usual distance to its three nearest anions, and their means are over the cations. The mean bond length averages each kind of bond's median. The formation energy is from the elements' crystals and molecules, with no correction. The electrons' responses are plain r²SCAN's. The spectrum is of independent electrons on a finer mesh, with the empty bands raised by HSE06's shift. Tauc's line is fitted where α is 30,000 to 200,000 per cm, and no gap is given where it ends well below the cells' lowest transitions. The index is at 633 nm, from ε∞ in a finite field, with that spectrum's dispersion.", "check_against_measurements": {"summary": "Against measurements on dense films and bulk glasses of oxides and oxynitrides, this method's mean error, and its root-mean-square error in a change, were: density 1% low and 5% (45 cases); Young's modulus 18% low and 21% (29 cases); index 1% high and 3% (34 cases); dielectric constant κ 3% low and 37% (76 cases); Tauc gap 13% low and 23% (31 cases, and 1 with no value). Over amorphous materials of all sorts, they were 1% high and 2% for 50 bond lengths, and 1% high and 13% for 53 coordination numbers. No formation energy or thermal conductivity was compared.", "properties": {"density": {"bar": "met", "least_change_taken_as_resolved": "12%"}, "Young's modulus": {"bar": "missed, with an error in a change of 21% (23% among films), against a bar of 11% and 64% for predicting no change", "least_change_taken_as_resolved": "26%"}, "refractive index": {"bar": "missed, with an error in a change of 4.1% among films, against a bar of 3.5% and 19% for predicting no change", "least_change_taken_as_resolved": "7%"}, "dielectric constant κ": {"bar": "missed, with an error in a change of 37% (45% among films), against a bar of 15% and 90% for predicting no change", "least_change_taken_as_resolved": "57%"}, "Tauc gap": {"bar": "missed, with an error in a change of 23%, against a bar of 9% and 39% for predicting no change", "least_change_taken_as_resolved": "26%"}, "mean bond length": {"bar": "missed, with an error in a change of 2.7% among films, against a bar of 2% and 22% for predicting no change", "least_change_taken_as_resolved": "4%"}, "mean coordination number": {"bar": "missed, with an error in a change of 13% (15% among films), against a bar of 10% and 69% for predicting no change", "least_change_taken_as_resolved": "17%"}}}, "atoms_in_the_cell": {"Al": 7, "Bi": 13, "O": 64, "Te": 17}, "density_g_per_cm3": 6.262, "youngs_modulus_gpa": 47.673, "mean_coordination": 4.514, "mean_bond_length_angstrom": 2.079, "formation_energy_ev_per_atom": -1.554, "bulk_modulus_gpa": 34.616, "shear_modulus_gpa": 18.762, "failures": [], "structure_from_the_learned_potential": {"cubic_cell_side_angstrom": 11.754, "positions_angstrom": {"Al": [[7.905, 8.119, 9.319], [5.372, 8.535, 10.16], [9.591, 3.535, 1.828], [10.019, 10.404, 9.864], [2.952, 1.576, 2.316], [7.682, 10.374, 0.047], [0.973, 9.995, 9.0]], "Bi": [[11.146, 10.563, 6.03], [0.88, 6.924, 5.118], [5.054, 0.216, 10.374], [1.606, 3.447, 7.724], [2.491, 9.055, 11.615], [10.959, 0.514, 0.568], [5.522, 6.461, 5.958], [6.312, 4.993, 10.066], [1.183, 9.851, 3.13], [8.146, 2.038, 10.442], [8.581, 1.253, 3.865], [11.083, 7.351, 8.777], [11.641, 6.775, 1.231]], "O": [[11.547, 8.941, 4.683], [7.124, 11.636, 9.619], [4.075, 0.704, 3.535], [2.482, 10.762, 8.516], [5.622, 2.964, 11.75], [1.279, 8.43, 9.785], [1.152, 5.826, 8.129], [8.716, 6.718, 8.377], [9.05, 9.882, 5.872], [9.926, 1.822, 2.142], [7.288, 9.205, 8.024], [10.458, 6.111, 6.406], [7.777, 5.837, 5.663], [10.347, 1.933, 10.955], [4.211, 7.582, 11.207], [9.252, 4.49, 3.273], [3.476, 5.865, 6.692], [3.354, 9.462, 2.161], [11.392, 6.312, 3.447], [6.051, 2.507, 9.171], [6.48, 11.633, 0.341], [4.14, 5.082, 10.199], [1.455, 2.419, 9.697], [4.837, 8.177, 4.568], [11.575, 9.491, 7.765], [6.197, 5.476, 0.592], [11.688, 10.887, 10.122], [9.562, 8.699, 9.818], [1.67, 1.429, 3.62], [2.023, 4.423, 11.606], [5.662, 8.394, 1.847], [3.565, 3.305, 2.556], [9.343, 11.121, 8.387], [9.267, 11.104, 11.363], [8.069, 3.465, 0.969], [9.743, 1.53, 5.879], [5.987, 4.675, 7.561], [1.719, 1.818, 0.844], [2.216, 5.438, 3.826], [3.845, 2.679, 7.452], [10.839, 6.169, 10.669], [5.022, 5.014, 4.398], [8.015, 9.454, 1.56], [4.474, 9.998, 10.725], [6.587, 1.528, 2.534], [0.401, 8.866, 1.379], [9.742, 11.143, 3.458], [6.4, 7.096, 9.607], [2.127, 8.09, 3.828], [4.071, 0.738, 1.097], [7.231, 11.159, 4.222], [8.678, 2.113, 8.316], [1.117, 1.721, 6.401], [2.289, 8.274, 7.109], [1.789, 10.919, 5.354], [4.558, 8.586, 8.461], [10.774, 4.269, 0.787], [2.055, 6.934, 0.36], [8.987, 4.146, 10.197], [7.06, 9.111, 10.721], [11.106, 3.435, 7.752], [9.483, 7.046, 1.865], [5.121, 11.268, 8.037], [7.345, 6.747, 3.084]], "Te": [[3.807, 9.973, 7.378], [3.36, 4.077, 4.294], [2.486, 0.908, 5.284], [6.278, 3.727, 1.553], [7.475, 11.047, 7.811], [8.913, 5.312, 7.074], [7.353, 7.591, 1.345], [5.693, 2.802, 7.356], [4.049, 7.821, 2.907], [10.829, 4.223, 10.628], [3.602, 5.799, 0.17], [2.794, 6.826, 8.237], [10.395, 1.658, 7.636], [9.318, 6.352, 3.692], [8.508, 9.783, 4.047], [5.443, 11.749, 2.253], [2.644, 2.677, 11.153]]}}, "structure_relaxed_by_dft": {"cubic_cell_side_angstrom": 11.738, "positions_angstrom": {"Al": [[7.89, 8.129, 9.315], [5.352, 8.531, 10.155], [9.582, 3.511, 1.828], [10.005, 10.438, 9.84], [2.953, 1.576, 2.319], [7.69, 10.363, 0.042], [0.961, 10.054, 8.957]], "Bi": [[11.097, 10.551, 5.984], [0.88, 6.925, 5.153], [5.066, 0.231, 10.384], [1.589, 3.456, 7.72], [2.466, 9.01, 11.579], [10.987, 0.538, 0.537], [5.47, 6.441, 6.007], [6.324, 4.994, 10.056], [1.197, 9.813, 3.106], [8.133, 2.015, 10.43], [8.563, 1.244, 3.852], [11.08, 7.38, 8.829], [11.709, 6.636, 1.248]], "O": [[11.53, 8.904, 4.655], [7.128, 11.624, 9.584], [4.083, 0.696, 3.54], [2.483, 10.776, 8.46], [5.606, 2.975, 0.019], [1.261, 8.497, 9.745], [1.117, 5.805, 8.227], [8.723, 6.706, 8.442], [9.003, 9.84, 5.853], [9.918, 1.794, 2.12], [7.291, 9.208, 8.005], [10.438, 6.206, 6.439], [7.72, 6.058, 5.75], [10.355, 1.978, 10.915], [4.246, 7.58, 11.248], [9.258, 4.457, 3.284], [3.372, 5.752, 6.737], [3.376, 9.463, 2.169], [11.377, 6.235, 3.49], [6.063, 2.504, 9.177], [6.487, 11.616, 0.347], [4.126, 5.074, 10.176], [1.42, 2.417, 9.693], [4.879, 8.158, 4.547], [11.544, 9.506, 7.749], [6.186, 5.474, 0.6], [11.672, 10.943, 10.099], [9.538, 8.739, 9.828], [1.677, 1.427, 3.626], [2.057, 4.325, 11.633], [5.702, 8.386, 1.853], [3.559, 3.307, 2.554], [9.336, 11.126, 8.348], [9.247, 11.151, 11.325], [8.053, 3.462, 0.978], [9.704, 1.546, 5.871], [5.959, 4.652, 7.56], [1.71, 1.755, 0.83], [2.241, 5.452, 3.812], [3.835, 2.658, 7.522], [10.805, 6.189, 10.748], [5.003, 4.978, 4.44], [8.058, 9.407, 1.523], [4.45, 10.0, 10.692], [6.571, 1.504, 2.544], [0.482, 8.753, 1.338], [9.692, 11.083, 3.459], [6.384, 7.102, 9.581], [2.158, 8.074, 3.838], [4.077, 0.74, 1.101], [7.193, 11.141, 4.241], [8.686, 2.103, 8.312], [1.098, 1.72, 6.367], [2.261, 8.197, 7.079], [1.72, 10.9, 5.306], [4.542, 8.592, 8.458], [10.768, 4.23, 0.778], [1.999, 6.842, 0.036], [8.945, 4.173, 10.211], [7.035, 9.12, 10.697], [11.07, 3.454, 7.709], [9.541, 6.955, 1.805], [5.112, 11.256, 8.013], [7.382, 6.701, 3.001]], "Te": [[3.826, 9.974, 7.373], [3.337, 4.067, 4.287], [2.46, 0.884, 5.286], [6.273, 3.747, 1.557], [7.481, 11.042, 7.784], [8.89, 5.392, 7.062], [7.349, 7.564, 1.294], [5.669, 2.783, 7.374], [4.076, 7.827, 2.895], [10.788, 4.239, 10.607], [3.576, 5.784, 0.135], [2.76, 6.79, 8.237], [10.389, 1.674, 7.607], [9.348, 6.328, 3.633], [8.438, 9.751, 4.047], [5.428, 11.721, 2.263], [2.637, 2.61, 11.122]]}}, "run_times": ["melt and quench on the learned potential PET-MAD-S 1.6, 6 runs (101 atoms): 7,364 to 9,084 s each on 4 vCPUs (AMD EPYC).", "r²SCAN+rVV10 relaxation in VASP, 6 runs (101 atoms): 363 to 1,009 s each on 16 vCPUs (AMD EPYC, Intel Xeon).", "r²SCAN response to a field in VASP, 3 runs (101 atoms): 863 to 8,014 s each on 16 vCPUs (AMD EPYC, Intel Xeon).", "r²SCAN response to a field in VASP (again, by damped steps, as the Born charges had missed their sum rule), 2 runs (101 atoms): 1,598 to 1,718 s each on 16 vCPUs (AMD EPYC, Intel Xeon).", "r²SCAN+rVV10 force constants in VASP, 3 runs (101 atoms): 574 to 741 s each on 16 vCPUs (AMD EPYC, Intel Xeon).", "r²SCAN+rVV10 elastic constants in VASP, 6 runs (101 atoms): 766 to 1,296 s each on 16 vCPUs (AMD EPYC, Intel Xeon).", "HSE06 levels in VASP, 4 runs (101 atoms): 197 to 279 s each on 16 vCPUs (AMD EPYC, Intel Xeon).", "r²SCAN optical spectrum in VASP, 4 runs (101 atoms): 691 to 1,465 s each on 16 vCPUs (AMD EPYC).", "r²SCAN response to a field in VASP, with no result: 10,555 s on 16 vCPUs (AMD EPYC).", "r²SCAN response to a field in VASP (again, by damped steps, as the Born charges had missed their sum rule), with no result: 4,280 s on 16 vCPUs (AMD EPYC)."]}